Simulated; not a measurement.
{"formula": "Sc4SiTe3", "space_group": "P2/c", "property": "surface energy and work function", "of": {"face": "(1 0 -1)", "termination": "Sc, with Sc2SiTe3 at 0.20 Å beneath it as cut"}, "method": {"name": "r²SCAN on a slab", "program": "dft", "known_error": "In our r²SCAN tests, work functions were 0.2 eV too low on average and up to 0.7 (37 faces of 16 crystals), and five elements' mean surface energies within 21% of measurement; compounds' are untested."}, "notes": ["The surface stress is rough: in our test on one face of a metal, it went from 0.8 to 1.9 N/m with the mesh and the thickness.", "The cut breaks 8.9 Sc–Te (2.89 to 3.09 Å), 3.0 Sc–Si (2.70 Å) and 1.5 Sc–Sc (3.60 Å) bonds per nm², for the two new faces together.", "The slab is bare and stoichiometric. A learned potential (PET-OMat) chose its cut and starting positions, from which r²SCAN relaxed it. A reconstruction may have been missed, and no other thickness was tried.", "The values leave out spin–orbit coupling."], "values": {"surface_energy_J_per_m2": 0.53, "work_function_eV": 3.53, "tensile_surface_stress_averaged_over_directions_N_per_m": 1.5, "outer_atoms_move_out_from_slab_middle_A": {"Sc": -0.41}}, "structure": {"cell": {"a": 7.151, "b": 8.225, "c": 7.041, "beta": 109.16}, "sites": [["Sc", "4g", 0.2177, 0.1111, 0.0017], ["Sc", "4g", 0.2286, 0.3428, 0.4744], ["Si", "2e", 0, 0.1166, 0.25], ["Te", "2e", 0, 0.619, 0.25], ["Te", "2f", 0.5, 0.3802, 0.25], ["Te", "2f", 0.5, 0.8774, 0.25]], "relaxed_in": "r²SCAN", "starting_structure": "a calculated one from the Alexandria database", "slab": {"atoms": 32, "thickness_A": 11.6, "surface_cell": {"a": 8.23, "b": 8.22, "gamma": 90.0}}}, "ground_state": {"method": "r²SCAN", "program": "dft", "energy_above_hull_meV_per_atom": 5, "magnetic_order": "none"}, "run_times": {"this_property": ["The learned potential PET-OMat, first guess at the structure, which DFT may not use (16 atoms): 8 s on 4 vCPUs (Intel Xeon).", "The learned potential PET-OMat, screening and relaxations of candidate slabs, 4 runs (at most 112 atoms): from 33 s (1 face) to 2.7 min (14 faces) on 16 vCPUs, summing to 4.7 min.", "r²SCAN relaxation in a fixed cell, 2 runs (32 atoms, cell with vacuum, 5 steps): 54 s (25 k-points) and 61 s (36 k-points) on 16 vCPUs (AMD EPYC).", "r²SCAN single point, 4 runs: from 1.7 min (16 atoms, 588 k-points) to 6.9 min (32 atoms, 49 k-points, cell with vacuum) on 4 vCPUs (Intel Xeon), summing to 15 min.", "r²SCAN relaxation in a fixed cell (32 atoms, 30 k-points, cell with vacuum, 4 steps): 48 s on 16 vCPUs (AMD EPYC).", "r²SCAN single point, 2 runs: 35 s (16 atoms, 560 k-points) and 75 s (32 atoms, 56 k-points, cell with vacuum) on 16 vCPUs (AMD EPYC).", "Together these used 3.5 vCPU-hours.", "These runs were for 3 cuts of its faces together."]}}